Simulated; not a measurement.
{"formula": "AgCd2GaS4", "space_group": "Pmn2_1", "property": "infrared spectrum", "method": {"name": "r²SCAN, from the harmonic vibrations at Γ and the Born charges", "program": "dft", "known_error": "In our tests of r²SCAN on 200 measured infrared and Raman lines of 41 crystals, half of the frequencies were within 1.6% and nine in ten within 7%, soft ones worst, but no intensity was compared with a measurement."}, "notes": ["By symmetry, the optical modes are 10A2, seen in Raman spectra alone; and 13A1 + 9B1 + 13B2, seen in both Raman and infrared spectra.", "The lines are at their harmonic, transverse frequencies. Stability away from Γ wasn't calculated. Only some are described one by one, mostly the strongest. Intensities are areas, averaged over directions and for a mole of the formula as it's written. A relative one has the largest as 100, and is null where symmetry forbids the line. Brackets give the direction of the field that is absorbed. Only the main shares of the kinetic energy are given. A line with no motion named may still stretch bonds.", "The remaining notes are on the crystal's structure and ground state.", "r²SCAN puts Cu's and Ag's filled d levels too high, so such a compound's gap is typically 0.6 to 1.1 eV too narrow, and can close."], "caution": "Some of these results are doubtful; see the notes after them.", "values": {"infrared_active_lines": 35, "strongest_line_cm-1": 263, "its_intensity_km_per_mol": 310, "total_intensity_km_per_mol": 2179, "highest_polar_longitudinal_frequency_cm-1": 367, "lines": [{"frequency_cm-1": 36, "symmetry": "A2", "relative_intensity": null, "raman_active": true, "kinetic_energy": "Ag 72%"}, {"frequency_cm-1": 218, "symmetry": "B2 (∥ b)", "relative_intensity": 81, "raman_active": true, "kinetic_energy": "S 78%"}, {"frequency_cm-1": 233, "symmetry": "A1 (∥ c)", "relative_intensity": 64, "raman_active": true, "kinetic_energy": "S 86%"}, {"frequency_cm-1": 263, "symmetry": "B1 (∥ a)", "relative_intensity": 100, "raman_active": true, "kinetic_energy": "S 84%"}, {"frequency_cm-1": 268, "symmetry": "B1 (∥ a)", "relative_intensity": 38, "raman_active": true, "kinetic_energy": "S 93%"}, {"frequency_cm-1": 270, "symmetry": "A1 (∥ c)", "relative_intensity": 60, "raman_active": true, "kinetic_energy": "S 84%"}, {"frequency_cm-1": 338, "symmetry": "B1 (∥ a)", "relative_intensity": 58, "raman_active": true, "kinetic_energy": "S 78%, Ga 21%", "motion": "stretches Ga–S"}, {"frequency_cm-1": 344, "symmetry": "B2 (∥ b)", "relative_intensity": 62, "raman_active": true, "kinetic_energy": "S 81%, Ga 19%", "motion": "stretches Ga–S"}, {"frequency_cm-1": 348, "symmetry": "A1 (∥ c)", "relative_intensity": 54, "raman_active": true, "kinetic_energy": "S 81%, Ga 18%", "motion": "stretches Ga–S"}, {"frequency_cm-1": 348, "symmetry": "B2 (∥ b)", "relative_intensity": 2, "raman_active": true, "kinetic_energy": "S 79%, Ga 21%", "motion": "stretches Ga–S"}], "all_absorbing_lines_cm-1": [40, 42, 50, 55, 61, 63, 68, 75, 84, 89, 112, 130, 145, 149, 156, 157, 213, 218, 233, 237, 238, 245, 246, 263, 268, 270, 275, 295, 332, 338, 339, 342, 344, 348, 348], "their_relative_intensities": [0, 0, 0, 0, 0, 0, 0, 0, 1, 1, 0, 15, 13, 13, 1, 0, 13, 81, 64, 8, 20, 2, 26, 100, 38, 60, 30, 8, 14, 58, 3, 18, 62, 54, 2]}, "structure": {"cell": {"a": 8.179, "b": 6.925, "c": 6.632}, "sites": [["Ag", "2a", 0, 0.1595, 0], ["Cd", "4b", 0.2471, 0.324, 0.496], ["Ga", "2a", 0, 0.8227, 0.4998], ["S", "2a", 0, 0.1338, 0.6144], ["S", "2a", 0, 0.8198, 0.1556], ["S", "4b", 0.2325, 0.675, 0.6125]], "relaxed_in": "r²SCAN", "starting_structure": "a measured one from the Crystallography Open Database"}, "ground_state": {"method": "r²SCAN", "program": "dft", "energy_above_hull_meV_per_atom": 0, "magnetic_order": "none"}, "notes_on_the_results": {"notes": ["The second strongest line, at 218 cm⁻¹, is 81% as strong as the strongest, so a small error could make them change places.", "The Born charges, as means over directions and each element's atoms, are 1.05 for Ag, 2.22 for Cd, 2.65 for Ga and −2.04 for S."]}, "run_times": {"this_property": ["r²SCAN DFPT Γ-point phonons, permittivity and Born charges with their ground state (16 atoms, 48 k-points, 640-point k-mesh for the field's response in a reduced basis): 12 min on 16 vCPUs (AMD EPYC)."]}}